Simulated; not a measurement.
{"formula": "NiRuAl2", "space_group": "P4/mmm", "property": "relaxed structure and formation energy", "method": {"name": "r²SCAN", "program": "dft", "known_error": "On alloys and other crystals with few anions or none in our tests, it missed measured formation enthalpies by 0.05 eV per atom and volumes by 1.5% on average. Its competing phases and elements may have used any of our builds. Put on one zero, their energies agreed within 0.13 meV per atom in nine of ten, but about one magnetic run in fifty ended in another state."}, "notes": ["A learned potential took the relaxation's first steps, and DFT finished it. No distortion of lower symmetry was looked for, except any that an order of spins or orbitals brings, so the crystal may be unstable against one.", "The hull is built from a list of measured and predicted phases of these elements, in the same method. Most of those were relaxed by a learned potential and then loosely by DFT, which in a few left the potential's cell as it was.", "In our tests the cohesive energies of 22 transition metals missed by 0.4 eV per atom on average, and a compound carries its elements' errors in proportion.", "The states at the Fermi level are averaged over about 0.1 eV.", "The formation energy is relative to ferromagnetic fcc Ni, hcp Ru and fcc Al."], "structure": {"cell": {"a": 2.978, "c": 5.678}, "sites": [["Ni", "1a", 0, 0, 0], ["Ru", "1b", 0, 0, 0.5], ["Al", "2h", 0.5, 0.5, 0.2501]], "relaxed_in": "r²SCAN", "before_relaxation": {"source": "a calculated one from the Open Quantum Materials Database", "space_group": "P4/mmm", "cell": {"a": 3.001, "c": 5.726}, "sites": [["Ni", "1a", 0, 0, 0], ["Ru", "1b", 0, 0, 0.5], ["Al", "2h", 0.5, 0.5, 0.2498]]}}, "values": {"formation_energy_eV_per_atom": -0.74, "energy_above_hull_meV_per_atom": 39, "cohesive_energy_eV_per_atom": 5.27, "band_gap_eV": 0.0, "states_at_fermi_level_per_eV_per_atom": 0.33, "unenhanced_sommerfeld_coefficient_mJ_per_K2_per_mol_of_atoms": 0.78, "density_g_per_cm3": 7.05, "volume_Å3_per_atom": 12.58, "magnetic_order": "none", "dimensions_of_bonding": 3, "is_polar": false, "nearest_neighbours_Å": {"Ni–Al": 2.54, "Ru–Al": 2.54}, "neighbours": {"Ni": "8 Al at 2.54 Å, 2 Ru at 2.84 Å and 4 Ni at 2.98 Å", "Ru": "8 Al at 2.54 Å, 2 Ni at 2.84 Å and 4 Ru at 2.98 Å", "Al": "4 Ru at 2.54 Å, 4 Ni at 2.54 Å and 6 Al (2 at 2.84 and 4 at 2.98 Å)"}, "lowest_mixture_of_other_formulas": [{"formula": "NiRu2Al3", "space_group": "Cmmm", "share_of_atoms": 0.75, "formation_energy_eV_per_atom": -0.782, "structure_is_from": "Alexandria"}, {"formula": "NiAl", "space_group": "Pm-3m", "share_of_atoms": 0.25, "formation_energy_eV_per_atom": -0.676, "structure_is_from": "the Materials Project"}], "energy_above_that_mixture_meV_per_atom": 16}, "notes_on_the_results": {"notes": ["The crystal lies 39 meV per atom above another structure of this formula, one from OQMD in space group P4/mmm too but with its atoms arranged differently. That structure has a formation energy of −0.778 eV per atom and 12.5 Å³ per atom, and is listed with 4 atoms in its primitive cell. On its own mesh of k-points, that structure's gap is zero in r²SCAN.", "No lower state came from starting with parallel or opposed spins."]}, "run_times": {"relaxation_and_ground_state": ["The learned potential PET-OMat, first guess at the structure, which DFT may not use (4 atoms): 26 s on 4 vCPUs (AMD EPYC).", "r²SCAN single point, 12 runs: from 6 s (4 atoms, 588 k-points, light settings) to 17 s (8 atoms, 300 k-points, spin-polarised, light settings) on 4 vCPUs (Intel Xeon), summing to 1.9 min.", "r²SCAN relaxation (4 atoms, 810 k-points, 5 steps): 11 s on 4 vCPUs (Intel Xeon).", "r²SCAN relaxation (4 atoms, 3,872 k-points, 5 steps): 5 s on 16 vCPUs (AMD EPYC).", "r²SCAN single point with band energies (4 atoms, 968 k-points, bands at 364 k-points): 9 s on 4 vCPUs (Intel Xeon).", "Together these used 12 vCPU-minutes."]}}